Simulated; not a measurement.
{"formula": "TiMnIrGe", "space_group": "F-43m", "property": "band gap", "method": {"name": "HSE06, without phonons or spin–orbit coupling, but for the values that name the coupling", "program": "dft", "known_error": "In our tests on eight compounds of Cr, Fe, Co or Ni without moments, HSE06's gap was always wider than the measured one, by 0.5 to 2.3 eV, about as much as it lay above plain r²SCAN's."}, "notes": ["In our tests on eight semiconductors of Ru or Ir, HSE06's gaps were 0.3 eV wider than measured on average, and r²SCAN's were the nearer in six.", "The change that spin–orbit coupling makes to the gap is from HSE06 made self-consistent with it."], "structure": {"cell": {"a": 5.969}, "sites": [["Ti", "4a", 0, 0, 0], ["Mn", "4c", 0.25, 0.25, 0.25], ["Ir", "4d", 0.75, 0.75, 0.75], ["Ge", "4b", 0.5, 0.5, 0.5]], "relaxed_in": "r²SCAN", "starting_structure": "a calculated one from the Open Quantum Materials Database"}, "values": {"band_gap_eV": 1.25, "gap_type": "indirect", "valence_top_at": "Γ", "conduction_bottom_at": "X", "least_direct_gap_eV": 2.01, "least_direct_gap_at": "Γ", "band_gap_with_spin_orbit_eV": 1.23, "least_direct_gap_with_spin_orbit_eV": 2.0}, "ground_state": {"method": "r²SCAN", "program": "dft", "energy_above_hull_meV_per_atom": 134, "band_gap_eV": 0.47, "band_gap_with_spin_orbit_eV": 0.48, "magnetic_order": "none"}, "run_times": {"this_property": ["HSE06 single point with band energies (4 atoms, 7×7×7 k-mesh, bands at 3 k-points): 14 s on 16 vCPUs (AMD EPYC).", "HSE06 single point (4 atoms, 4×4×4 k-mesh): 6 s on 16 vCPUs (AMD EPYC).", "HSE06+SOC single point (4 atoms, 4×4×4 k-mesh): 23 s on 16 vCPUs (AMD EPYC).", "Together these used 11 vCPU-minutes."]}}